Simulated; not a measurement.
{"formula": "AgCuSbS4", "space_group": "Imma", "property": "magnetic moments under pressure", "method": {"name": "r²SCAN, from cells of slightly less and more volume with the shape and atoms relaxed, at 0 K", "program": "dft", "known_error": "In our tests of r²SCAN on three strongly magnetic metals, the net moment's fall with pressure was within 12% of the measured one in two of them, but three times too small in YFe₂, and in 29 crystals whose d ln m/d ln V was 1 or more, another meta-GGA found no magnetic order in half, and typically differed by a factor of two in the rest."}, "notes": ["The values leave out spin–orbit coupling.", "The remaining notes are on the crystal's structure and ground state.", "r²SCAN can give a metal moments that are too large, or that the real one lacks, and can choose the wrong order."], "values": {"log_moment_slope_with_log_volume": -0.13, "hydrostatic_bulk_modulus_GPa": 64.2}, "structure": {"cell": {"a": 6.977, "b": 7.296, "c": 11.399}, "sites": [["Ag", "4e", 0, 0.25, 0.6699], ["Cu", "4c", 0.25, 0.25, 0.25], ["Sb", "4a", 0, 0, 0], ["S", "8h", 0, 0.0406, 0.2249], ["S", "8i", 0.2454, 0.25, 0.5051]], "relaxed_in": "r²SCAN", "starting_structure": "a calculated one from the Alexandria database"}, "ground_state": {"method": "r²SCAN", "program": "dft", "energy_above_hull_meV_per_atom": 78, "magnetic_order": "antiferromagnetic"}, "notes_on_the_results": {"notes": ["With 2% less and more volume (steps of 0.02 in ln V), and the shape and atoms relaxed, in the same magnetic order, the pressure changes by +1.36 and −1.21 GPa, which is a bulk modulus of 64.2 GPa. Each 1% of volume changes a by 0.25%, b by 0.16% and c by 0.59%.", "The integral of the spin density's size, which is 0.09 μB per atom, changes by +0.12% when squeezed and by −0.41% when stretched, so d ln m/d ln V is −0.13."]}, "run_times": {"this_property": ["r²SCAN relaxation in a fixed cell, 7 runs (28 atoms, 192 k-points, spin-polarised): from 2.1 min to 6.4 min (both of those: 4 steps) on 16 vCPUs, summing to 30 min."]}}